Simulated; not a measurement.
{"step": "NH3* → NH2* + H*", "covered_by": "(EtCp)*, 3 in the cell, or 1.8 a nm²", "abbreviations": {"EtCp": "ethylcyclopentadienyl, C7H9"}, "face": "Ru(10-15)", "about": "Part of a network of reactions for the thermal atomic layer deposition of Ru on itself. The slab was cut from the crystal at rev-vdW-DF2's lattice (a = 2.711, c = 4.276 Å), and is 7.2 Å thick, with its lowest 50% of atoms held. It has narrow (0001) terraces, between steps of both close-packed sorts. In rev-vdW-DF2's tests of this slab with Cl, CO and an adatom, a finer k-mesh than the energies' moved an energy of adsorption by up to 0.01 eV (0.6%), a wider cell (where the site was the same) by 0.01 eV (0.6%), and more held layers by 0.13 eV (7.0%), where the percentages are of those energies' mean size.", "method": "Plane-wave PAW DFT in our DFT code. rev-vdW-DF2 made the structures and vibrations, from starts that learned potentials proposed, and r²SCAN+rVV10, optB88-vdW and RPBE are single points on those structures. optB88-vdW is close kin to rev-vdW-DF2, so their agreement shows little. RPBE has no dispersion, so it binds large fragments too weakly, to the slab and to each other. A star marks what is adsorbed. Energies are electronic, with no zero-point energy unless they say so. PET-MAD ran with D3 dispersion. The slab is Ru100, with its lowest 50 atoms held, in a cell of 1.69 nm² by 25 Å, with a dipole correction. Its k-mesh is 2×2 shifted for structures and 2×2 shifted for energies, which are extrapolated from a Gaussian smearing of 0.2 eV. Each energy had a search for lower electronic states. rev-vdW-DF2's also tested for a magnet, and the other methods have spin only where it found one. In a bond or a structure the slab's atoms are marked (s) and the layer's (l), and z is from the slab's highest atom under the layer alone. Atoms count as bonded within 1.22 times the sum of their covalent radii plus 0.1 Å, and hollows of different stacking aren't told apart. Wavenumbers are with the slab held still, so by the reduced mass the stretch of a bond to one of its atoms is too low, by up to about half where that atom is much the lighter. The layer is held still too, so the stretch of a heavy atom's bond to one of its light atoms can be several times too low. The layer's copies are spectators, and whatever the equation names is added to them. Every structure has that same count, which stay whole on the slab but are arranged anew, and its energy is taken against the layer alone, as its own search arranged it, which needn't be the lowest way. What is added can squeeze the spectators into the rest of a small cell, which can cost more than on a wide face at this coverage. Only a metal atom that is added, bare or in a complex, may bond to spectators, and not if one of its ligands is their like. Any other bond to one counts as another species, and so as another step. Whether such a layer would form, or last at a process's temperature, isn't tested here. Each reactant and product is at its lowest found, in a cell of its own with the whole layer.", "the_layer_alone_in_rev-vdW-DF2": {"copies_by_their_bonds": {"C to 1 Ru (×4)": 2, "C to 1 Ru (×5)": 1}}, "search": "The learned potential PET-MAD began 18 scans and 40 guesses with the bonds half made, tried tops in 112 further arrangements of the spectators, and refined the lowest. DFT tried 3 of its lowest paths, and a lower one may exist. Moves between sites, of the spectators too, are taken to be faster than the step.", "known_errors": ["Against 15 barriers of small molecules on Ru, Rh, Ir and NiAl, derived from measurements (three are those of functionals that match molecular beams, one of them RPBE), the mean absolute error was 0.41 eV (46% of the mean size) in rev-vdW-DF2, 0.50 (55%) in r²SCAN+rVV10, 0.35 (39%) in optB88-vdW and 0.16 (18%) in RPBE. On average rev-vdW-DF2 put the 7 from the gas 0.56 eV (77%) too low, the 5 splittings on the surface 0.29 eV (31%) too low and the 3 recombinations 0.28 eV (22%) too high. In rev-vdW-DF2, 29 differences between them of over 0.2 eV (0.87 on average) were 58% off, and 86% had the right sign. So rev-vdW-DF2 missed our pass mark (0.2 eV and 25%, with differences under 50% off and 85% right in sign). RPBE met it. Trends between faces are barely tested. No measured case had a halogen, a precursor or a large ligand, or was on Mo or a silicide.", "That check is of clean faces. Among spectators only two values were checked, water's binding among O on Ru and CO's barrier to burning among O on Rh (with 0.44 of a layer, against the measured 0.5), and the mean absolute error was 0.18 eV (20% of the mean size) in rev-vdW-DF2, 0.33 (37%) in r²SCAN+rVV10, 0.18 (21%) in optB88-vdW and 0.27 (30%) in RPBE. These are too few for a pass.", "A lower arrangement may exist. A fragment that is no step's reactant has seldom had such a start.", "Of 161 random states and tops on covered faces, a search twice as long from another seed found one lower by over 0.1 eV for 29 (18%), by 1.12 eV at most, and only a higher one for 25. It found one for 1 of the 2 that had none.", "In 14 random cases with no spin in the narrower cells, VASP's r²SCAN+rVV10 gave the saddles' heights over their two ends within 0.008 eV of this program's on average (1.0% of their mean size), and 0.04 eV at worst."], "outcome": "The top is a saddle that was converged on DFT's forces, with a negative curvature along its mode. DFT relaxations from its two sides gave the structures before and after it. Those could stop at 0.05 eV/Å, so either may be a shelf and no true minimum.", "top_above_the_reactants_eV": {"covered": {"rev-vdW-DF2": 0.85, "r²SCAN+rVV10": 0.85, "optB88-vdW": 0.96, "RPBE": 0.95, "range": "0.11 eV, 12% of their mean size (0.11 eV without RPBE)"}, "clean": {"rev-vdW-DF2": 0.84, "r²SCAN+rVV10": 0.86, "optB88-vdW": 0.89, "RPBE": 0.94}}, "top_above_the_free_molecule_eV": {"covered": {"rev-vdW-DF2": -0.14, "r²SCAN+rVV10": -0.24, "optB88-vdW": -0.06, "RPBE": 0.68, "range": "0.92 eV, 329% of their mean size (0.18 eV without RPBE)", "signs": "differ, but only by RPBE's"}, "clean": {"rev-vdW-DF2": -0.5, "r²SCAN+rVV10": -0.62, "optB88-vdW": -0.45, "RPBE": 0.09}}, "top_above_the_products_eV": {"covered": {"rev-vdW-DF2": 1.69, "r²SCAN+rVV10": 1.81, "optB88-vdW": 1.65, "RPBE": 1.75, "range": "0.16 eV, 9% of their mean size (0.16 eV without RPBE)"}, "clean": {"rev-vdW-DF2": 1.42, "r²SCAN+rVV10": 1.5, "optB88-vdW": 1.45, "RPBE": 1.45}}, "reaction_energy_eV": {"covered": {"rev-vdW-DF2": -0.84, "r²SCAN+rVV10": -0.96, "optB88-vdW": -0.69, "RPBE": -0.8, "range": "0.27 eV, 33% of their mean size (0.27 eV without RPBE)", "signs": "agree"}, "clean": {"rev-vdW-DF2": -0.58, "r²SCAN+rVV10": -0.64, "optB88-vdW": -0.56, "RPBE": -0.51}}, "rise_of_the_top_from_the_clean_face_eV": {"rev-vdW-DF2": 0.37, "r²SCAN+rVV10": 0.37, "optB88-vdW": 0.38, "RPBE": 0.59, "range": "0.22 eV, 51% of their mean size (0.01 eV without RPBE)", "signs": "agree"}, "rates": {"about": "By transition-state theory, at kT/h over the highest in free energy of the top and the two sides, with no tunnelling, diffusion or count of equivalent paths. Where two fragments meet, a constant is per site, and is to be multiplied by both coverages. The adsorbate's atoms vibrate harmonically on a rigid slab, with imaginary modes and those under 50 cm⁻¹ raised to that, which understates the entropy of what is loosely bound. They leave out the layer's own vibrations and the entropy of its arrangements.", "°C": [200, 300, 400], "forward": {"rev-vdW-DF2_zero_point_change_to_the_top_eV": -0.21, "rev-vdW-DF2_prefactor_over_the_top_at_300_°C_per_s": "2.8e+12", "log10_rate_constant_per_s": {"rev-vdW-DF2": [5.6, 6.8, 7.7], "r²SCAN+rVV10": [5.6, 6.8, 7.7], "optB88-vdW": [4.4, 5.9, 6.9], "RPBE": [4.5, 6.0, 7.0], "range": [1.2, 0.9, 0.8], "range_without_RPBE": [1.2, 0.9, 0.8]}}, "backward": {"rev-vdW-DF2_zero_point_change_to_the_top_eV": -0.06, "rev-vdW-DF2_prefactor_over_the_top_at_300_°C_per_s": "1.6e+13", "log10_rate_constant_per_s": {"rev-vdW-DF2": [-4.3, -1.1, 1.0], "r²SCAN+rVV10": [-5.5, -2.2, 0.2], "optB88-vdW": [-3.8, -0.8, 1.3], "RPBE": [-4.9, -1.6, 0.6], "range": [1.7, 1.4, 1.1], "range_without_RPBE": [1.7, 1.4, 1.1]}}, "from_the_gas": {"about": "Of an ideal gas that is trapped at every collision, and then either leaves or takes this step, on 15 sites a nm². It assumes a free way to where the path begins, which may be a ready hole in the layer, so the real chance may be orders of magnitude lower.", "collisions_per_site_and_s_at_10_Pa": [20000.0, 18000.0, 16000.0], "log10_chance_per_collision_if_the_way_in_is_free": {"rev-vdW-DF2": [-0.5, -0.8, -1.0], "r²SCAN+rVV10": [-0.1, -0.2, -0.4], "optB88-vdW": [-1.2, -1.4, -1.6], "RPBE": [-9.0, -7.9, -7.1], "range": [8.9, 7.7, 6.7], "range_without_RPBE": [1.1, 1.2, 1.2]}}}, "in_rev-vdW-DF2": {"apart": {"NH3*": "N to 1 Ru", "H*": "H to 3 Ru", "NH2*": "N to 2 Ru"}, "along_the_path": {"before": {"eV_against_the_top_on_the_structures_mesh": -0.8, "parting_N1–H4_Å": 1.03, "bonded": "N to 1 Ru"}, "top": {"eV_against_the_top_on_the_structures_mesh": 0.0, "parting_N1–H4_Å": 1.44, "bonded": "N to 2 Ru; H to 1 Ru"}, "after": {"eV_against_the_top_on_the_structures_mesh": -1.03, "parting_N1–H4_Å": 3.03, "bonded": "N to 2 Ru; H to 3 Ru"}}, "at_the_top": {"bonds_to_the_slab_Å": {"N1–Ru(s)": [2.11, 2.46], "H4–Ru(s)": [1.9]}, "own_bonds_Å": {"N1–H2": 1.03, "N1–H3": 1.02}, "bader_charge_e": -0.22, "bader_charges_e": {"N1": -1.01, "H2": 0.36, "H3": 0.37, "H4": 0.07}, "work_function_eV": {"the_layer_alone": 3.8, "with_it": 3.71}, "wavenumbers_cm-1": "1226i 145 191 288 424 579 753 958 1210 1427 3314 3426", "to_the_nearest_spectators_Å": ["H3–H(l) 1.98", "H2–H(l) 2.12", "H2–H(l) 2.45"], "structure_Å": "N1 0.00 0.00 0.90; H2 -0.47 0.68 1.51; H3 0.18 -0.87 1.41; H4 -1.19 -0.42 0.21; Ru(s) -0.40 -0.31 -1.52; Ru(s) 1.64 0.80 -0.16; H(l) -0.36 -2.64 2.11; H(l) -1.49 2.46 2.03; H(l) -2.88 1.13 1.63"}}, "notes": ["Some of the clean face's values are from a cell of another width."], "doubts": ["The barrier to getting through the layer from the gas has no estimate here, and may be what limits this step."], "run_times": ["a search for a fragment's layers with the learned potential PET-MAD (260 atoms): 8,901 s on 16 vCPUs (AMD EPYC).", "anneals by molecular dynamics, and relaxations with a learned potential, and not DFT (148 atoms): 145 s on one shared H100.", "relaxations with a learned potential, and not DFT (148 atoms): 2 s on one shared H100.", "rev-vdW-DF2 relaxation of a slab in our DFT code, 4 runs (148 atoms): 426 to 940 s each on 16 vCPUs (AMD EPYC).", "rev-vdW-DF2 single point on a slab in our DFT code, with a search for lower electronic states, 4 runs (148 to 152 atoms): 83 to 1,580 s each on 16 vCPUs (AMD EPYC, Intel Xeon).", "a search for a fragment's poses with the learned potential PET-MAD (104 atoms): 125 s on 16 vCPUs (Intel Xeon).", "a search for a step's saddles with the learned potential PET-MAD, 2 runs (104 to 152 atoms): 1,583 to 5,012 s each on 16 vCPUs (AMD EPYC, Intel Xeon).", "a search for a fragment's poses among spectators with the learned potential PET-MAD (152 atoms): 836 s on 16 vCPUs (Intel Xeon).", "rev-vdW-DF2 search for a saddle and its ends in our DFT code, with the learned potential PET-MAD choosing the steps (152 atoms): 3,519 s on 16 vCPUs (AMD EPYC).", "r²SCAN+rVV10 single point on a slab in our DFT code, with a search for lower electronic states, 2 runs (148 to 152 atoms): 333 to 891 s each on 16 vCPUs (AMD EPYC, Intel Xeon).", "optB88-vdW single point on a slab in our DFT code, with a search for lower electronic states, 2 runs (148 to 152 atoms): 121 to 184 s each on 16 vCPUs (Intel Xeon).", "RPBE single point on a slab in our DFT code, with a search for lower electronic states, 2 runs (148 to 152 atoms): 96 to 281 s each on 16 vCPUs (Intel Xeon).", "rev-vdW-DF2 force constants of an adsorbate by finite differences in our DFT code (152 atoms): 966 s on 16 vCPUs (AMD EPYC)."]}